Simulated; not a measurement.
{"formula": "CoRuGa2", "space_group": "P4/mmm", "property": "magnetic ground state among collinear orders", "method": {"name": "r²SCAN", "program": "dft", "known_error": "On metals of V to Ni other than oxides and halides in our tests, it told rightly whether a magnet has a net moment or is an antiferromagnet in 82 of 96, made strong magnets' net moments 14% too large on average, and gave moments to 13 of 22 that have no magnetic order. Its competing phases and elements may have used any of our builds. Put on one zero, their energies agreed within 0.13 meV per atom in nine of ten, but about one magnetic run in fifty ended in another state."}, "notes": ["The moments are spins alone, and a site's is that within a sphere whose radius is about 0.4 of its atom's shortest bond.", "r²SCAN puts the magnetic metals Cr, Fe and Co too low in energy beside many of their compounds, so one that has been made can seem unstable, most of all where that element is among its competing phases.", "Plain r²SCAN's moments in the antiferromagnetic metals that we tested were about right where the measured ones are large, but 1 to 2 μB too high where those are about 2 μB or less. Plain r²SCAN also gives moments, small or large, to many metals that have no magnetic order."], "caution": "Some of these results are doubtful; see the notes after them.", "structure": {"cell": {"a": 2.959, "c": 5.787}, "sites": [["Co", "1a", 0, 0, 0], ["Ru", "1b", 0, 0, 0.5], ["Ga", "2h", 0.5, 0.5, 0.2416]], "relaxed_in": "r²SCAN", "starting_structure": "a calculated one from the Open Quantum Materials Database"}, "values": {"magnetic_order": "antiferromagnetic", "kind_of_order_is_decided_in_this_method": true, "net_moment_μB_per_formula_unit": 0.0, "site_moments_μB": {"Co": [0.9, -0.9]}, "list_of_orders": [{"order": "the ground state's order (spins opposed in half of the Co–Co pairs at 2.95 Å and all at 5.80 Å)", "energy_meV_per_magnetic_atom": -16.7}, {"order": "spins opposed in half of the Co–Co pairs at 2.95 Å and half at 5.80 Å", "energy_meV_per_magnetic_atom": -16.0}, {"order": "spins opposed in half of the Co–Co pairs at 2.95 Å and none at 5.80 Å (0.7 μB on Co)", "energy_meV_per_magnetic_atom": -12.9}, {"order": "spins opposed in none of the Co–Co pairs at 2.95 Å and all at 5.80 Å (0.7 μB on Co)", "energy_meV_per_magnetic_atom": -6.3}, {"order": "parallel spins (0.5 μB on Co)", "energy_meV_per_magnetic_atom": 0}, {"order": "spins opposed in all of the Co–Co pairs at 2.95 Å and all at 5.80 Å (0.3 μB on Co)", "energy_meV_per_magnetic_atom": 19.0}]}, "ground_state": {"method": "r²SCAN", "program": "dft", "energy_above_hull_meV_per_atom": 74}, "notes_on_the_results": {"notes": ["By their coarse meshes of k-points, the list's energies can be several meV off.", "Another structure of this formula, one from the Materials Project in space group Fm-3m, lies 12 meV per atom below the crystal.", "Spins are opposed in half of the Co–Co pairs at 2.96 Å and in all at 4.18 Å. The spins form alternating (101) layers, 2.6 Å apart.", "This is the lowest state found from nine collinear starts. The list's distances and energies, per Co, are from rougher runs with fewer k-points, on the structure relaxed from parallel spins. With the two compared states relaxed and with the full k-points, this state lies 24 meV per Co below parallel spins. The list leaves out the state without moments, which lies at +19.3.", "In its magnetic order, a distortion strains the crystal by up to 0.9%, which is averaged out in the structure that is given."]}}